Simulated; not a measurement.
{"formula": "La2YFeBi", "space_group": "P4/mmm", "property": "optical response and colour of a metal", "method": {"name": "r²SCAN+rVV10", "program": "dft", "known_error": "In our tests on 21 metals, its reflectance near 633 nm missed the measured one by 4 percentage points in the median, but by 19 to 28 in copper, TiN and AuAl₂, and in an earlier test by 38 in VN."}, "notes": ["The spectrum is that of independent particles, without local fields or spin–orbit coupling. The free electrons' damping isn't calculated, but taken as 0.1 eV. The transitions between bands are smeared by 0.1 eV, and their lifetimes, which would smooth peaks and dips, are left out.", "A reflectance is a flat surface's at normal incidence, and the colour is that of its mirror reflection in daylight. They and ε are means over polarisations. The film is free-standing and has that mean ε, and the sunlight is AM1.5G. The sphere is far smaller than the wavelength, and a value for a range is a mean over photon energy. The dip is the lowest clear local minimum from 390 to 750 nm, and its place is only rough.", "r²SCAN+rVV10 misplaces the f levels of La, so the transitions from or to them are unreliable.", "The lowest plasmon is taken as the first energy at which ε₁ rises through zero with an ε₂ under 2, or under 5 if that zero is sharp. The strongest peak of energy loss can lie far higher. Over 8 eV ε₁ often grazes zero, so the plasmon can be many eV wide, and another zero could have counted. Its energy hasn't been tested against measurement.", "The remaining notes are on the crystal's structure and ground state.", "r²SCAN puts the magnetic metals Cr, Fe and Co too low in energy beside many of their compounds, so one that has been made can seem unstable, most of all where that element is among its competing phases."], "values": {"unscreened_plasma_energy_of_free_electrons_eV": 4.39, "least_unscreened_plasma_energy_over_polarisations_eV": 3.65, "polarisation_of_plasmon_and_onset": "across c", "lowest_plasmon_eV": 12.76, "interband_onset_eV": null, "reflectance_percent": {"450 nm": 48, "550 nm": 45, "633 nm": 50, "650 nm": 50}, "permittivity_at_633_nm": {"ε1": 3.9, "ε2": 19}, "dip_in_reflectance": {"wavelength_nm": 480, "reflectance_percent": 44}, "interband_ε2": {"0.5 eV": 24, "0.75 eV": 11, "1 eV": 14, "1.25 eV": 16, "1.5 eV": 17, "2 eV": 18, "3 eV": 20, "5 eV": 9.0}, "colour_CIELAB": {"L*": 74, "a*": 4, "b*": -1, "C*": 5}, "sunlight_absorbed_by_an_opaque_piece_percent": 49, "daylight_through_a_10_nm_film_percent": 28, "width_of_hyperbolic_range_eV": 0.0, "absorption_of_a_small_sphere_in_water_um2_per_um3": {"400 to 700 nm": 12, "700 to 1350 nm": 6.1}, "mean_interband_ε2_from_800_to_2500_nm": 15}, "structure": {"cell": {"a": 5.001, "c": 5.532}, "sites": [["La", "2e", 0, 0.5, 0.5], ["Y", "1a", 0, 0, 0], ["Fe", "1b", 0, 0, 0.5], ["Bi", "1c", 0.5, 0.5, 0]], "relaxed_in": "r²SCAN+rVV10", "starting_structure": "a calculated one from the Alexandria database"}, "ground_state": {"method": "r²SCAN+rVV10", "program": "dft", "energy_above_hull_meV_per_atom": 189, "magnetic_order": "none"}, "notes_on_the_results": {"notes": ["The free electrons' plasma energy is 4.39 eV (4.7 across c and 3.7 along c). The plasmon is given for light polarised across c, where the crystal conducts best. That polarisation's ε₁ first rises through zero at 1.11 eV, but with an ε₂ of 20 that is too damped to count as a plasmon. The lowest zero that is sharp, or has little loss, is the plasmon at 12.76 eV.", "Up to 8 eV, the mean ε₂ of the transitions between bands has local peaks of 19 at 1.8 eV and 21 at 2.9 eV. For light polarised across c, the ε₂ of the transitions between bands is already over 1 at 0.3 eV, the lowest energy that is looked at, so no onset is given. A clear window, in which it stays under 1 just above the plasmon, is looked for only where the plasmon lies under 5 eV.", "Between 0.5 and 5 eV, a small sphere of it in water absorbs with its most prominent peak at 0.99 eV, where its cross-section for each volume is 6.1 μm² per μm³ and ε is 3.2 + 8.4i for the polarisation that absorbs most. By 5 eV that cross-section has risen further, to 57. The sphere's plasmon needs ε₁ near −3.5 and a small ε₂.", "From 3.00 eV to 3.27 eV, ε₁ is negative for one polarisation and positive for another, and that is the widest of several such stretches. But to count as hyperbolic it has to be larger in size than ε₂ in both, and no such range is 0.05 eV wide. Within that stretch it comes nearest at 3.21 eV, where ε is −2.0 + 19i across c and 1.9 + 19i along c."]}, "run_times": {"this_property": ["r²SCAN+rVV10 single point with independent-particle optics (5 atoms, 432 k-points, 106 bands, k·p interpolation between the k-points): 83 s on 4 vCPUs (Intel Xeon)."]}}